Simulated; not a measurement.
{"formula": "Ge2SeS", "space_group": "P2_1/m", "property": "surface energy and band edges", "of": {"face": "(0 0 1)", "termination": "Ge, with S at 0.33 Å beneath it as cut"}, "method": {"name": "r²SCAN+rVV10 on a slab, with HSE06 for the band edges that are marked so", "program": "dft", "known_error": "In our tests on ten faces, ionisation energies were on average 0.4 eV off in HSE06 and 0.8 in r²SCAN, and up to 1.1 and 1.7 too low (MgO), and seven faces' affinities 0.3 and 0.4 eV off on average, and up to 0.9 and 1.2; the surface energy is untested."}, "notes": ["Layers, chains or molecules can stay where the learned potential left them, with forces under the limit, so the outer atoms' moves are unsure.", "The cut breaks no bond between nearest neighbours.", "The slab is bare and stoichiometric. A learned potential (PET-OMat) chose its cut and starting positions, from which r²SCAN+rVV10 relaxed it, with its middle held. A reconstruction may have been missed.", "The remaining notes are on the crystal's structure and ground state.", "The gap in r²SCAN+rVV10 is typically 20 to 30% too narrow, by our tests."], "structure": {"cell": {"a": 4.499, "b": 3.708, "c": 10.725, "beta": 90.54}, "sites": [["Ge", "2e", 0.1103, 0.25, 0.3669], ["Ge", "2e", 0.3631, 0.25, 0.8847], ["Se", "2e", 0.5082, 0.25, 0.6536], ["S", "2e", 0.9856, 0.25, 0.1462]], "relaxed_in": "r²SCAN+rVV10", "starting_structure": "an ordered model of a disordered alloy, made by putting other elements into a structure from the Materials Project or the Crystallography Open Database and relaxing it with the learned potential PET-OMat", "slab": {"atoms": 16, "thickness_A": 21.4, "surface_cell": {"a": 3.71, "b": 4.5, "gamma": 90.0}}}, "values": {"surface_energy_J_per_m2": 0.27, "cleavage_energy_meV_per_A2": 33.1, "ionisation_energy_eV": 4.9, "electron_affinity_eV": 3.69, "ionisation_energy_hse06_eV": 5.01, "electron_affinity_hse06_eV": 3.47, "gap_at_face_eV": 1.21, "tensile_surface_stress_averaged_over_directions_N_per_m": 0.0, "outer_atoms_move_out_from_slab_middle_A": {"Ge": -0.05}}, "measured": ["Measured on Ge2SeS (alloy, Pnma): ionisation energy 5.6 eV (XPS)."], "ground_state": {"method": "r²SCAN+rVV10", "program": "dft", "energy_above_hull_meV_per_atom": 30, "magnetic_order": "none"}, "notes_on_the_results": {"notes": ["Another cut of this face gives 0.25 J/m²."]}, "run_times": {"this_property": ["The learned potential PET-OMat, first guess at the structure, which DFT may not use (8 atoms): 8 s on 4 vCPUs (Intel Xeon).", "The learned potential PET-OMat, screening and relaxations of candidate slabs, 3 runs (at most 128 atoms): from 49 s (1 face) to 2.1 min (13 faces) on 16 vCPUs, summing to 4.0 min.", "r²SCAN+rVV10 relaxation in a fixed cell, 2 runs (8 atoms, 20 k-points, cell with vacuum): 13 s (5 steps) and 13 s (4 steps) on 4 vCPUs (AMD EPYC).", "r²SCAN+rVV10 relaxation in a fixed cell, 6 runs (cell with vacuum): from 6 s (16 atoms, 20 k-points, 2 steps) to 36 s (40 atoms, 10 k-points, 8 steps) on 16 vCPUs (AMD EPYC), summing to 2.1 min.", "r²SCAN+rVV10 single point, 11 runs: from 6 s (8 atoms, 12 k-points, cell with vacuum) to 28 s (24 atoms, 8 k-points, cell with vacuum) on 4 vCPUs, summing to 2.5 min.", "r²SCAN+rVV10 single point, 4 runs (12 k-points, cell with vacuum): from 12 s (24 atoms) to 33 s (48 atoms) on 16 vCPUs (AMD EPYC), summing to 80 s.", "r²SCAN+rVV10 single point with band energies, 4 runs (cell with vacuum): from 12 s (16 atoms, 30 k-points, bands at 39 k-points) to 56 s (48 atoms, 12 k-points, bands at 21 k-points) on 16 vCPUs (AMD EPYC), summing to 2.0 min.", "r²SCAN+rVV10 single point with band energies, 2 runs (8 atoms, bands at 1 k-point): 7 s (36 k-points) and 10 s (96 k-points) on 4 vCPUs (AMD EPYC).", "HSE06 single point with band energies (8 atoms, 96 k-points, bands at 4 k-points): 28 s on 16 vCPUs (AMD EPYC).", "HSE06 single point, 4 runs (cell with vacuum): from 22 s (8 atoms, 12 k-points) to 7.7 min (32 atoms, 4 k-points) on 16 vCPUs (AMD EPYC), summing to 13 min.", "Together these used 6.3 vCPU-hours.", "These runs were for 4 cuts of its faces together."]}}